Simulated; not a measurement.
{"material": "amorphous Ge₃₇Te₃₉Se₂₄", "family": "selector and phase-change alloys", "design": {"base": "Ge", "second": "Te", "second_percent": 39, "third": "Se", "third_percent": 24, "fourth": null, "fourth_percent": 0}, "nominal_atomic_percent": {"Ge": 37.0, "Se": 24.0, "Te": 39.0}, "method": "One cell of this glass, which learned potentials quenched from the melt and DFT then relaxed. One cell's values scatter about the glass's. The melts were cooled under a load, which was chosen to bring six trial glasses near their measured densities. So fast a quench leaves more disorder than a real glass has, and the composition may really crystallise or unmix. VASP then calculated the cells in r²SCAN+rVV10 at one k-point, without spin. A cell counts as relaxed if no force is over 0.15 eV/Å. A learned potential proposes how the ions follow a strain or a field, and directions in which it slides are pinned. That can leave one cell's modulus a fifth too high. The moduli are Voigt's averages, an upper bound. Neighbours are counted within 0.4 Å of the sum of their covalent radii but not across four-membered rings, and their means are over the atoms. The mean bond length averages each kind of bond's median. The formation energy is from the elements' crystals and molecules, whose runs had their own cutoff and k-meshes, with no correction. The electrons' responses are plain r²SCAN's. The spectrum is of independent electrons on a finer mesh, with the empty bands raised by HSE06's shift. Tauc's line is fitted where α is 100,000 to 400,000 per cm. The index is at 1550 nm, from that spectrum alone. The index leaves out the defects' absorption, below the Tauc gap or under 0.25 eV in r²SCAN. A nearly gapless cell's index can be a fifth from the others'.", "check_against_measurements": {"summary": "Against measurements on chalcogenide films and glasses, this method's mean error, and its root-mean-square error in a change, were: density 3% low and 4% (32 cases, and 1 with no value); Young's modulus 14% low and 20% (32 cases); index 7% high and 11% (18 cases); dielectric constant κ 4% high and 24% (8 cases, and 2 with no value); Tauc gap 22% low and 29% (27 cases). Over amorphous materials of all sorts, they were 1% high and 2% for 50 bond lengths, and 1% high and 13% for 53 coordination numbers. Between like materials the Tauc gap did no better than predicting no change. There were too few cases to judge dielectric constant κ. No formation energy or thermal conductivity was compared.", "properties": {"density": {"bar": "met", "least_change_taken_as_resolved": "10%"}, "Young's modulus": {"bar": "missed, with an error in a change of 20%, against a bar of 13% and 44% for predicting no change", "least_change_taken_as_resolved": "22%"}, "refractive index": {"bar": "missed, with an error in a change of 11%, against a bar of 3.5% and 22% for predicting no change", "least_change_taken_as_resolved": "13%"}, "mean bond length": {"bar": "missed, with an error in a change of 2.7% among films, against a bar of 2% and 22% for predicting no change", "least_change_taken_as_resolved": "4%"}, "mean coordination number": {"bar": "missed, with an error in a change of 13% (15% among films), against a bar of 10% and 69% for predicting no change", "least_change_taken_as_resolved": "17%"}}, "failed": {"Tauc gap, between like materials": "an error in a change of 29%, against a bar of 9% and 24% for predicting no change"}}, "atoms_in_the_cell": {"Ge": 37, "Se": 24, "Te": 39}, "density_g_per_cm3": 4.912, "youngs_modulus_gpa": 17.104, "mean_coordination": 2.7, "mean_bond_length_angstrom": 2.539, "formation_energy_ev_per_atom": -0.044, "static_dielectric_constant": 16.449, "refractive_index": 3.47, "tauc_gap_ev": 0.775, "bulk_modulus_gpa": 15.207, "shear_modulus_gpa": 6.516, "electronic_dielectric_constant": 10.237, "hse06_gap_between_levels_at_gamma_ev": 0.947, "failures": [], "structure_from_the_learned_potential": {"cubic_cell_side_angstrom": 14.795, "positions_angstrom": {"Ge": [[1.525, 13.778, 2.84], [10.935, 2.425, 8.252], [6.332, 7.71, 5.617], [5.691, 0.196, 12.942], [12.449, 13.607, 2.264], [11.776, 7.208, 2.436], [1.045, 5.917, 8.787], [3.632, 2.14, 1.653], [5.331, 8.466, 11.114], [7.698, 1.177, 8.334], [8.853, 0.54, 2.676], [13.926, 10.17, 8.917], [9.093, 14.571, 9.739], [4.355, 11.982, 3.726], [4.574, 1.655, 8.796], [6.697, 8.293, 13.248], [14.585, 2.462, 8.078], [3.989, 5.082, 6.932], [5.604, 12.836, 10.016], [1.409, 11.363, 5.689], [12.85, 4.563, 10.62], [12.593, 13.806, 9.715], [13.269, 4.471, 14.612], [2.208, 11.756, 12.226], [13.265, 6.881, 0.492], [9.671, 7.626, 14.341], [1.148, 13.337, 8.604], [13.502, 0.875, 1.347], [3.284, 9.514, 9.581], [11.919, 13.679, 13.588], [1.97, 8.029, 7.916], [2.756, 13.246, 0.734], [9.571, 9.476, 7.131], [9.806, 11.157, 10.324], [5.687, 4.356, 4.334], [6.755, 2.679, 2.867], [9.651, 9.708, 3.904]], "Se": [[13.796, 12.478, 7.805], [3.163, 13.866, 4.568], [10.626, 1.432, 10.453], [9.081, 2.915, 2.481], [9.179, 2.04, 6.696], [10.072, 11.274, 5.666], [1.51, 9.706, 11.226], [5.784, 3.13, 0.762], [8.181, 6.368, 13.024], [11.677, 9.582, 2.703], [2.894, 10.148, 4.129], [1.325, 11.697, 14.433], [9.66, 6.475, 1.643], [5.918, 0.072, 7.345], [12.716, 1.422, 7.032], [0.103, 4.585, 7.027], [3.559, 3.548, 5.153], [11.681, 12.14, 0.565], [14.278, 2.616, 10.413], [6.749, 0.483, 3.796], [3.325, 7.228, 6.102], [10.371, 12.935, 8.525], [4.362, 0.092, 10.751], [4.838, 12.256, 1.391]], "Te": [[7.576, 10.527, 2.549], [1.394, 7.473, 3.099], [1.72, 0.812, 7.368], [0.757, 3.675, 13.68], [0.01, 5.102, 3.168], [6.598, 11.74, 4.971], [7.332, 10.084, 8.372], [12.22, 11.874, 11.69], [12.239, 3.08, 1.786], [11.477, 4.089, 12.763], [5.822, 6.656, 3.181], [10.796, 14.34, 4.119], [11.344, 9.082, 8.997], [3.065, 0.684, 14.206], [14.062, 0.389, 13.671], [8.474, 9.963, 14.329], [14.779, 9.053, 6.54], [6.639, 5.119, 6.705], [14.374, 12.083, 3.258], [3.159, 11.761, 7.984], [0.631, 1.37, 2.988], [0.872, 13.806, 11.121], [12.035, 8.165, 13.408], [10.074, 0.753, 13.769], [4.591, 7.638, 14.629], [2.435, 4.479, 0.881], [8.237, 14.169, 0.418], [9.204, 7.518, 5.375], [6.695, 2.709, 12.727], [11.148, 4.95, 8.685], [7.156, 7.535, 9.432], [0.702, 8.134, 0.479], [4.116, 6.362, 12.193], [7.89, 13.301, 11.596], [4.781, 11.695, 12.405], [6.845, 3.147, 9.898], [12.488, 5.964, 4.572], [14.359, 6.655, 10.796], [3.247, 4.658, 9.405]]}}, "structure_relaxed_by_dft": {"cubic_cell_side_angstrom": 14.784, "positions_angstrom": {"Ge": [[1.499, 13.719, 2.812], [10.938, 2.471, 8.169], [6.086, 7.687, 5.452], [5.722, 0.208, 12.855], [12.439, 13.525, 2.196], [11.685, 7.211, 2.466], [1.157, 5.974, 8.926], [3.651, 2.122, 1.694], [5.035, 7.937, 11.193], [7.749, 1.134, 8.216], [8.852, 0.474, 2.672], [14.041, 10.235, 9.016], [9.158, 14.572, 9.648], [4.398, 11.917, 3.671], [4.587, 1.733, 8.655], [6.534, 8.4, 13.145], [14.58, 2.583, 8.029], [4.052, 4.987, 7.088], [5.573, 13.004, 9.818], [1.551, 11.357, 5.732], [12.822, 4.627, 10.605], [12.725, 13.816, 9.709], [13.246, 4.479, 14.59], [2.19, 11.794, 12.101], [13.156, 6.862, 0.525], [9.497, 7.751, 14.334], [1.238, 13.465, 8.515], [13.443, 0.824, 1.279], [3.668, 9.601, 9.716], [11.903, 13.554, 13.54], [2.258, 8.044, 8.139], [2.715, 13.189, 0.709], [9.433, 9.326, 7.24], [9.945, 11.139, 10.342], [5.718, 4.281, 4.398], [6.731, 2.62, 2.878], [9.683, 9.706, 3.972]], "Se": [[13.877, 12.508, 7.784], [3.207, 13.829, 4.47], [10.618, 1.517, 10.374], [9.068, 2.863, 2.578], [9.205, 2.072, 6.582], [9.975, 11.186, 5.827], [1.576, 9.731, 11.047], [5.784, 3.098, 0.77], [7.877, 6.376, 13.301], [11.788, 9.577, 2.918], [3.032, 10.057, 4.223], [1.295, 11.683, 14.303], [9.463, 6.75, 1.74], [5.946, 0.047, 7.255], [12.744, 1.53, 6.944], [0.178, 4.742, 7.101], [3.659, 3.4, 5.339], [11.666, 12.007, 0.533], [14.232, 2.672, 10.37], [6.735, 0.401, 3.78], [3.3, 7.071, 6.171], [10.501, 12.937, 8.521], [4.334, 0.245, 10.666], [4.753, 12.067, 1.303]], "Te": [[7.746, 10.656, 2.52], [1.294, 7.525, 3.155], [1.68, 0.936, 7.256], [0.76, 3.686, 13.686], [14.737, 5.115, 3.135], [6.682, 11.767, 4.895], [7.093, 9.734, 8.438], [12.398, 11.772, 11.606], [12.213, 3.059, 1.745], [11.457, 4.089, 12.745], [5.573, 6.473, 3.069], [10.784, 14.197, 4.082], [11.373, 9.081, 8.989], [3.087, 0.661, 14.244], [13.977, 0.369, 13.585], [8.435, 10.115, 13.907], [0.244, 9.054, 6.741], [6.683, 5.211, 6.715], [14.322, 12.073, 3.36], [3.257, 11.979, 7.909], [0.624, 1.348, 2.864], [0.918, 13.904, 11.045], [11.898, 8.125, 13.403], [10.125, 0.67, 13.761], [4.386, 8.197, 14.648], [2.42, 4.46, 0.942], [8.19, 14.17, 0.391], [9.136, 7.497, 5.317], [6.701, 2.723, 12.585], [11.152, 5.0, 8.638], [6.955, 7.133, 9.461], [0.475, 8.327, 0.608], [4.168, 6.072, 12.883], [7.873, 13.367, 11.493], [4.759, 11.667, 12.136], [6.901, 3.121, 9.793], [12.399, 5.895, 4.566], [14.335, 6.727, 10.842], [3.31, 4.61, 9.588]]}}, "run_times": ["melt and quench on a learned NEP in LAMMPS, and an anneal on PET-MAD-S 1.6, 6 runs (100 atoms): 980 to 1,042 s each on 4 vCPUs (AMD EPYC).", "r²SCAN+rVV10 relaxation in VASP, 6 runs (100 atoms): 340 to 2,039 s each on 16 vCPUs (AMD EPYC, Intel Xeon).", "r²SCAN response to a field in VASP, 4 runs (100 atoms): 2,174 to 3,282 s each on 16 vCPUs (AMD EPYC, Intel Xeon).", "r²SCAN+rVV10 force constants in VASP, 3 runs (100 atoms): 490 to 536 s each on 16 vCPUs (AMD EPYC, Intel Xeon).", "r²SCAN+rVV10 elastic constants in VASP, 6 runs (100 atoms): 859 to 1,523 s each on 16 vCPUs (AMD EPYC, Intel Xeon).", "HSE06 levels in VASP, 4 runs (100 atoms): 156 to 259 s each on 16 vCPUs (AMD EPYC).", "r²SCAN optical spectrum in VASP, 4 runs (100 atoms): 583 to 807 s each on 16 vCPUs (AMD EPYC).", "r²SCAN+rVV10 force constants in VASP, with no result: 373 s on 16 vCPUs (AMD EPYC)."]}